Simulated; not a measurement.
{"series": "A free film of tetragonal (P4₂/nmc) Hf0.5Zr0.5O2 with (101) faces, 6 layers of cations thick, at its crystal's own lattice, with both faces ended alike, doped with 1 × (2 Y for Hf and 1 O vacancy) in the cell", "what_changes": "the ending", "about": "These values are gathered from the members' own records, and the series may have further members that aren't given here. A pair of members is compared in the methods that have both. The methods disagree on it if two put it in opposite orders, each by more than any stated margin, and it's otherwise too close to tell if one is within that margin. Signs are counted likewise. A percentage is null where the mean size is within the margin. Agreement between methods doesn't show that they're right.", "quantities": [{"quantity": "the segregation energy from the middle to the top layer, in eV for each atom of the first-named dopant", "methods_and_checks": ["Single points, in VASP unless another code is named, on r²SCAN+rVV10 structures that the learned potential PET-MAD searched, at 0 K with static nuclei. One-shot HSE06 is HSE06's energy and levels on r²SCAN+rVV10's orbitals, without self-consistency. Each member is in the lowest form that was found to keep its phase and its dopants' depth, and their sites in those needn't be alike. r²SCAN+rVV10's segregation energies, against 4 estimated from annealed surfaces (Y in ZrO2 and Al2O3, Ca in MgO and Mg in Al2O3): 143% off on average (our mark is 50%), and 3 are too large in size; 4 of 4 have the right sign. This missed our marks. Their trends across dopants, and the solution energies, are unchecked. A search with twice the effort, from another seed, found a lower form, by over 0.05 eV a cell, in 3 of 35 of the dopants' depths that keep their phase. The largest gain was 1.05 eV a cell, or 70% of their mean solution energy."], "members": [{"member": "bare", "note": "Its record lists doubts. With the dopants in the middle, the bonds of a face's layer change by 0.37 Å, though the film passes our mark, so the values that count from it include that rearrangement.", "r²SCAN+rVV10": -0.675, "r²SCAN": -0.642, "PBEsol": -0.563, "LDA": -0.588, "one-shot HSE06": -0.64}, {"member": "2 × (H2O taken up) on each face", "r²SCAN+rVV10": -0.454, "r²SCAN": -0.403, "PBEsol": -0.28, "LDA": -0.25, "one-shot HSE06": -0.315}], "agreement": {"margin": 0.03, "all methods": {"on_each_member's_sign": {"agree": 2, "disagree": 0}, "on_each_pair's_order": {"agree": 1, "disagree": 0}}, "r²SCAN against r²SCAN+rVV10": {"on_each_member's_sign": {"agree": 2, "disagree": 0}, "on_each_pair's_order": {"agree": 1, "disagree": 0}, "mean_difference": 0.042, "mean_absolute_difference_as_percent_of_the_mean_size": 7.4, "mean_absolute_difference_in_changes_between_members_as_percent_of_their_mean_size": 8.1}, "PBEsol against r²SCAN+rVV10": {"on_each_member's_sign": {"agree": 2, "disagree": 0}, "on_each_pair's_order": {"agree": 1, "disagree": 0}, "mean_difference": 0.143, "mean_absolute_difference_as_percent_of_the_mean_size": 25.3, "mean_absolute_difference_in_changes_between_members_as_percent_of_their_mean_size": 28.1}, "LDA against r²SCAN+rVV10": {"on_each_member's_sign": {"agree": 2, "disagree": 0}, "on_each_pair's_order": {"agree": 1, "disagree": 0}, "mean_difference": 0.146, "mean_absolute_difference_as_percent_of_the_mean_size": 25.8, "mean_absolute_difference_in_changes_between_members_as_percent_of_their_mean_size": 52.9}, "one-shot HSE06 against r²SCAN+rVV10": {"on_each_member's_sign": {"agree": 2, "disagree": 0}, "on_each_pair's_order": {"agree": 1, "disagree": 0}, "mean_difference": 0.087, "mean_absolute_difference_as_percent_of_the_mean_size": 15.4, "mean_absolute_difference_in_changes_between_members_as_percent_of_their_mean_size": 47.1}}}, {"quantity": "the segregation energy from the middle to the second layer, in eV for each atom of the first-named dopant", "methods_and_checks": ["Single points, in VASP unless another code is named, on r²SCAN+rVV10 structures that the learned potential PET-MAD searched, at 0 K with static nuclei. One-shot HSE06 is HSE06's energy and levels on r²SCAN+rVV10's orbitals, without self-consistency. Each member is in the lowest form that was found to keep its phase and its dopants' depth, and their sites in those needn't be alike. r²SCAN+rVV10's segregation energies, against 4 estimated from annealed surfaces (Y in ZrO2 and Al2O3, Ca in MgO and Mg in Al2O3): 143% off on average (our mark is 50%), and 3 are too large in size; 4 of 4 have the right sign. This missed our marks. Their trends across dopants, and the solution energies, are unchecked. A search with twice the effort, from another seed, found a lower form, by over 0.05 eV a cell, in 3 of 35 of the dopants' depths that keep their phase. The largest gain was 1.05 eV a cell, or 70% of their mean solution energy."], "members": [{"member": "bare", "note": "Its record lists doubts. With the dopants in the middle, the bonds of a face's layer change by 0.37 Å, though the film passes our mark, so the values that count from it include that rearrangement.", "r²SCAN+rVV10": -0.509, "r²SCAN": -0.508, "PBEsol": -0.478, "LDA": -0.489, "one-shot HSE06": -0.515}, {"member": "2 × (H2O taken up) on each face", "r²SCAN+rVV10": -0.092, "r²SCAN": -0.089, "PBEsol": -0.067, "LDA": -0.048, "one-shot HSE06": -0.065}], "agreement": {"margin": 0.03, "all methods": {"on_each_member's_sign": {"agree": 2, "disagree": 0}, "on_each_pair's_order": {"agree": 1, "disagree": 0}}, "r²SCAN against r²SCAN+rVV10": {"on_each_member's_sign": {"agree": 2, "disagree": 0}, "on_each_pair's_order": {"agree": 1, "disagree": 0}, "mean_difference": 0.002, "mean_absolute_difference_as_percent_of_the_mean_size": 0.7, "mean_absolute_difference_in_changes_between_members_as_percent_of_their_mean_size": 0.5}, "PBEsol against r²SCAN+rVV10": {"on_each_member's_sign": {"agree": 2, "disagree": 0}, "on_each_pair's_order": {"agree": 1, "disagree": 0}, "mean_difference": 0.028, "mean_absolute_difference_as_percent_of_the_mean_size": 9.3, "mean_absolute_difference_in_changes_between_members_as_percent_of_their_mean_size": 1.4}, "LDA against r²SCAN+rVV10": {"on_each_member's_sign": {"agree": 2, "disagree": 0}, "on_each_pair's_order": {"agree": 1, "disagree": 0}, "mean_difference": 0.032, "mean_absolute_difference_as_percent_of_the_mean_size": 10.6, "mean_absolute_difference_in_changes_between_members_as_percent_of_their_mean_size": 5.8}, "one-shot HSE06 against r²SCAN+rVV10": {"on_each_member's_sign": {"agree": 2, "disagree": 0}, "on_each_pair's_order": {"agree": 1, "disagree": 0}, "mean_difference": 0.0105, "mean_absolute_difference_as_percent_of_the_mean_size": 5.5, "mean_absolute_difference_in_changes_between_members_as_percent_of_their_mean_size": 7.9}}}, {"quantity": "the segregation energy from the second to the top layer, in eV for each atom of the first-named dopant", "methods_and_checks": ["Single points, in VASP unless another code is named, on r²SCAN+rVV10 structures that the learned potential PET-MAD searched, at 0 K with static nuclei. One-shot HSE06 is HSE06's energy and levels on r²SCAN+rVV10's orbitals, without self-consistency. Each member is in the lowest form that was found to keep its phase and its dopants' depth, and their sites in those needn't be alike. r²SCAN+rVV10's segregation energies, against 4 estimated from annealed surfaces (Y in ZrO2 and Al2O3, Ca in MgO and Mg in Al2O3): 143% off on average (our mark is 50%), and 3 are too large in size; 4 of 4 have the right sign. This missed our marks. Their trends across dopants, and the solution energies, are unchecked. A search with twice the effort, from another seed, found a lower form, by over 0.05 eV a cell, in 3 of 35 of the dopants' depths that keep their phase. The largest gain was 1.05 eV a cell, or 70% of their mean solution energy."], "members": [{"member": "bare", "note": "Its record lists doubts. With the dopants in the middle, the bonds of a face's layer change by 0.37 Å, though the film passes our mark, so the values that count from it include that rearrangement.", "r²SCAN+rVV10": -0.166, "r²SCAN": -0.135, "PBEsol": -0.085, "LDA": -0.099, "one-shot HSE06": -0.125}, {"member": "2 × (H2O taken up) on each face", "r²SCAN+rVV10": -0.362, "r²SCAN": -0.315, "PBEsol": -0.213, "LDA": -0.203, "one-shot HSE06": -0.251}], "agreement": {"margin": 0.03, "all methods": {"on_each_member's_sign": {"agree": 2, "disagree": 0}, "on_each_pair's_order": {"agree": 1, "disagree": 0}}, "r²SCAN against r²SCAN+rVV10": {"on_each_member's_sign": {"agree": 2, "disagree": 0}, "on_each_pair's_order": {"agree": 1, "disagree": 0}, "mean_difference": 0.039, "mean_absolute_difference_as_percent_of_the_mean_size": 14.8, "mean_absolute_difference_in_changes_between_members_as_percent_of_their_mean_size": 8.2}, "PBEsol against r²SCAN+rVV10": {"on_each_member's_sign": {"agree": 2, "disagree": 0}, "on_each_pair's_order": {"agree": 1, "disagree": 0}, "mean_difference": 0.115, "mean_absolute_difference_as_percent_of_the_mean_size": 43.6, "mean_absolute_difference_in_changes_between_members_as_percent_of_their_mean_size": 34.7}, "LDA against r²SCAN+rVV10": {"on_each_member's_sign": {"agree": 2, "disagree": 0}, "on_each_pair's_order": {"agree": 1, "disagree": 0}, "mean_difference": 0.113, "mean_absolute_difference_as_percent_of_the_mean_size": 42.8, "mean_absolute_difference_in_changes_between_members_as_percent_of_their_mean_size": 46.9}, "one-shot HSE06 against r²SCAN+rVV10": {"on_each_member's_sign": {"agree": 2, "disagree": 0}, "on_each_pair's_order": {"agree": 1, "disagree": 0}, "mean_difference": 0.076, "mean_absolute_difference_as_percent_of_the_mean_size": 28.8, "mean_absolute_difference_in_changes_between_members_as_percent_of_their_mean_size": 35.7}}}, {"quantity": "the solution energy in the middle, against the dopants' and the host's own compounds, in eV for each atom of the first-named dopant", "methods_and_checks": ["Single points, in VASP unless another code is named, on r²SCAN+rVV10 structures that the learned potential PET-MAD searched, at 0 K with static nuclei. One-shot HSE06 is HSE06's energy and levels on r²SCAN+rVV10's orbitals, without self-consistency. Each member is in the lowest form that was found to keep its phase and its dopants' depth, and their sites in those needn't be alike. r²SCAN+rVV10's segregation energies, against 4 estimated from annealed surfaces (Y in ZrO2 and Al2O3, Ca in MgO and Mg in Al2O3): 143% off on average (our mark is 50%), and 3 are too large in size; 4 of 4 have the right sign. This missed our marks. Their trends across dopants, and the solution energies, are unchecked. A search with twice the effort, from another seed, found a lower form, by over 0.05 eV a cell, in 3 of 35 of the dopants' depths that keep their phase. The largest gain was 1.05 eV a cell, or 70% of their mean solution energy."], "members": [{"member": "bare", "note": "Its record lists doubts. With the dopants in the middle, the bonds of a face's layer change by 0.37 Å, though the film passes our mark, so the values that count from it include that rearrangement.", "r²SCAN+rVV10": -0.191, "r²SCAN": -0.21, "PBEsol": -0.216, "LDA": -0.233, "one-shot HSE06": -0.228}, {"member": "2 × (H2O taken up) on each face", "r²SCAN+rVV10": -0.262, "r²SCAN": -0.265, "PBEsol": -0.297, "LDA": -0.369, "one-shot HSE06": -0.311}], "agreement": {"margin": 0.03, "all methods": {"on_each_member's_sign": {"agree": 2, "disagree": 0}, "on_each_pair's_order": {"agree": 1, "disagree": 0}}, "r²SCAN against r²SCAN+rVV10": {"on_each_member's_sign": {"agree": 2, "disagree": 0}, "on_each_pair's_order": {"agree": 1, "disagree": 0}, "mean_difference": -0.011, "mean_absolute_difference_as_percent_of_the_mean_size": 4.9, "mean_absolute_difference_in_changes_between_members_as_percent_of_their_mean_size": 22.5}, "PBEsol against r²SCAN+rVV10": {"on_each_member's_sign": {"agree": 2, "disagree": 0}, "on_each_pair's_order": {"agree": 1, "disagree": 0}, "mean_difference": -0.03, "mean_absolute_difference_as_percent_of_the_mean_size": 13.2, "mean_absolute_difference_in_changes_between_members_as_percent_of_their_mean_size": 14.1}, "LDA against r²SCAN+rVV10": {"on_each_member's_sign": {"agree": 2, "disagree": 0}, "on_each_pair's_order": {"agree": 1, "disagree": 0}, "mean_difference": -0.0745, "mean_absolute_difference_as_percent_of_the_mean_size": 32.9, "mean_absolute_difference_in_changes_between_members_as_percent_of_their_mean_size": 91.5}, "one-shot HSE06 against r²SCAN+rVV10": {"on_each_member's_sign": {"agree": 2, "disagree": 0}, "on_each_pair's_order": {"agree": 1, "disagree": 0}, "mean_difference": -0.043, "mean_absolute_difference_as_percent_of_the_mean_size": 19.0, "mean_absolute_difference_in_changes_between_members_as_percent_of_their_mean_size": 16.9}}}, {"quantity": "the solution energy in the top layer, against the dopants' and the host's own compounds, in eV for each atom of the first-named dopant", "methods_and_checks": ["Single points, in VASP unless another code is named, on r²SCAN+rVV10 structures that the learned potential PET-MAD searched, at 0 K with static nuclei. One-shot HSE06 is HSE06's energy and levels on r²SCAN+rVV10's orbitals, without self-consistency. Each member is in the lowest form that was found to keep its phase and its dopants' depth, and their sites in those needn't be alike. r²SCAN+rVV10's segregation energies, against 4 estimated from annealed surfaces (Y in ZrO2 and Al2O3, Ca in MgO and Mg in Al2O3): 143% off on average (our mark is 50%), and 3 are too large in size; 4 of 4 have the right sign. This missed our marks. Their trends across dopants, and the solution energies, are unchecked. A search with twice the effort, from another seed, found a lower form, by over 0.05 eV a cell, in 3 of 35 of the dopants' depths that keep their phase. The largest gain was 1.05 eV a cell, or 70% of their mean solution energy."], "members": [{"member": "bare", "note": "Its record lists doubts. With the dopants in the middle, the bonds of a face's layer change by 0.37 Å, though the film passes our mark, so the values that count from it include that rearrangement.", "r²SCAN+rVV10": -0.866, "r²SCAN": -0.852, "PBEsol": -0.78, "LDA": -0.821, "one-shot HSE06": -0.869}, {"member": "2 × (H2O taken up) on each face", "r²SCAN+rVV10": -0.716, "r²SCAN": -0.668, "PBEsol": -0.577, "LDA": -0.619, "one-shot HSE06": -0.626}], "agreement": {"margin": 0.03, "all methods": {"on_each_member's_sign": {"agree": 2, "disagree": 0}, "on_each_pair's_order": {"agree": 1, "disagree": 0}}, "r²SCAN against r²SCAN+rVV10": {"on_each_member's_sign": {"agree": 2, "disagree": 0}, "on_each_pair's_order": {"agree": 1, "disagree": 0}, "mean_difference": 0.031, "mean_absolute_difference_as_percent_of_the_mean_size": 3.9, "mean_absolute_difference_in_changes_between_members_as_percent_of_their_mean_size": 22.7}, "PBEsol against r²SCAN+rVV10": {"on_each_member's_sign": {"agree": 2, "disagree": 0}, "on_each_pair's_order": {"agree": 1, "disagree": 0}, "mean_difference": 0.112, "mean_absolute_difference_as_percent_of_the_mean_size": 14.2, "mean_absolute_difference_in_changes_between_members_as_percent_of_their_mean_size": 35.3}, "LDA against r²SCAN+rVV10": {"on_each_member's_sign": {"agree": 2, "disagree": 0}, "on_each_pair's_order": {"agree": 1, "disagree": 0}, "mean_difference": 0.071, "mean_absolute_difference_as_percent_of_the_mean_size": 9.0, "mean_absolute_difference_in_changes_between_members_as_percent_of_their_mean_size": 34.7}, "one-shot HSE06 against r²SCAN+rVV10": {"on_each_member's_sign": {"agree": 2, "disagree": 0}, "on_each_pair's_order": {"agree": 1, "disagree": 0}, "mean_difference": 0.0435, "mean_absolute_difference_as_percent_of_the_mean_size": 5.9, "mean_absolute_difference_in_changes_between_members_as_percent_of_their_mean_size": 62.0}}}, {"quantity": "the change in the top's vacuum level over the bottom's, with the dopants in the top layer, in eV", "methods_and_checks": [{"for": ["bare"], "about": "Single points, in VASP unless another code is named, on r²SCAN+rVV10 structures that the learned potential PET-MAD searched, at 0 K with static nuclei. One-shot HSE06 is HSE06's energy and levels on r²SCAN+rVV10's orbitals, without self-consistency. Each member is in the lowest form that was found to keep its phase and its dopants' depth, and their sites in those needn't be alike. It hasn't been checked against measurements. A search with twice the effort, from another seed, found a lower form, by over 0.05 eV a cell, in 3 of 35 of the dopants' depths that keep their phase. The largest gain was 1.05 eV a cell, or 70% of their mean solution energy. A doped film often has several nearly tied forms, and which is lowest can change the vacuum's step by 1 eV, or as much as its whole size."}, {"for": ["2 × (H2O taken up) on each face"], "about": "Single points, in VASP unless another code is named, on r²SCAN+rVV10 structures that the learned potential PET-MAD searched, at 0 K with static nuclei. One-shot HSE06 is HSE06's energy and levels on r²SCAN+rVV10's orbitals, without self-consistency. Each member is in the lowest form that was found to keep its phase and its dopants' depth, and their sites in those needn't be alike. It hasn't been checked against measurements. A search with twice the effort, from another seed, found a lower form, by over 0.05 eV a cell, in 3 of 35 of the dopants' depths that keep their phase. The largest gain was 1.05 eV a cell, or 70% of their mean solution energy. With hydrogen on the faces, the levels depend on which of several nearly tied arrangements is lowest. In 33 of our first 94 watered films with several forms, those within 0.1 eV of each other differed by over 0.5 eV in the vacuum's step, and by up to 1.9 eV, or 30% of an ionisation energy. A doped film often has several nearly tied forms, and which is lowest can change the vacuum's step by 1 eV, or as much as its whole size."}], "members": [{"member": "bare", "note": "Its record lists doubts. With the dopants in the middle, the bonds of a face's layer change by 0.37 Å, though the film passes our mark, so the values that count from it include that rearrangement.", "r²SCAN+rVV10": -0.12, "r²SCAN": -0.12, "PBEsol": -0.15, "LDA": -0.16}, {"member": "2 × (H2O taken up) on each face", "r²SCAN+rVV10": -1.63, "r²SCAN": -1.64, "PBEsol": -1.52, "LDA": -1.53}], "agreement": {"margin": 0.05, "all methods": {"on_each_member's_sign": {"agree": 2, "disagree": 0}, "on_each_pair's_order": {"agree": 1, "disagree": 0}}, "r²SCAN against r²SCAN+rVV10": {"on_each_member's_sign": {"agree": 2, "disagree": 0}, "on_each_pair's_order": {"agree": 1, "disagree": 0}, "mean_difference": -0.005, "mean_absolute_difference_as_percent_of_the_mean_size": 0.6, "mean_absolute_difference_in_changes_between_members_as_percent_of_their_mean_size": 0.7}, "PBEsol against r²SCAN+rVV10": {"on_each_member's_sign": {"agree": 2, "disagree": 0}, "on_each_pair's_order": {"agree": 1, "disagree": 0}, "mean_difference": 0.04, "mean_absolute_difference_as_percent_of_the_mean_size": 8.0, "mean_absolute_difference_in_changes_between_members_as_percent_of_their_mean_size": 9.3}, "LDA against r²SCAN+rVV10": {"on_each_member's_sign": {"agree": 2, "disagree": 0}, "on_each_pair's_order": {"agree": 1, "disagree": 0}, "mean_difference": 0.03, "mean_absolute_difference_as_percent_of_the_mean_size": 8.0, "mean_absolute_difference_in_changes_between_members_as_percent_of_their_mean_size": 9.3}}}]}